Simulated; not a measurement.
{"formula": "NiPdZnGa", "space_group": "F-43m", "property": "optical response and colour of a metal", "method": {"name": "r²SCAN", "program": "dft", "known_error": "In our tests on 21 metals, its reflectance near 633 nm missed the measured one by 4 percentage points in the median, but by 19 to 28 in copper, TiN and AuAl₂, and in an earlier test by 38 in VN."}, "notes": ["The spectrum is that of independent particles, without local fields or spin–orbit coupling. The free electrons' damping isn't calculated, but taken as 0.1 eV. The transitions between bands are smeared by 0.1 eV, and their lifetimes, which would smooth peaks and dips, are left out.", "A reflectance is a flat surface's at normal incidence, and the colour is that of its mirror reflection in daylight. They and ε are means over polarisations. The film is free-standing and has that mean ε, and the sunlight is AM1.5G. The sphere is far smaller than the wavelength, and a value for a range is a mean over photon energy. The dip is the lowest clear local minimum from 390 to 750 nm, and its place is only rough.", "The lowest plasmon is taken as the first energy at which ε₁ rises through zero with an ε₂ under 2, or under 5 if that zero is sharp. The strongest peak of energy loss can lie far higher. Over 8 eV ε₁ often grazes zero, so the plasmon can be many eV wide, and another zero could have counted. Its energy hasn't been tested against measurement."], "structure": {"cell": {"a": 5.932}, "sites": [["Ni", "4a", 0, 0, 0], ["Pd", "4b", 0.5, 0.5, 0.5], ["Zn", "4c", 0.25, 0.25, 0.25], ["Ga", "4d", 0.75, 0.75, 0.75]], "relaxed_in": "r²SCAN", "starting_structure": "a calculated one from the Open Quantum Materials Database"}, "values": {"unscreened_plasma_energy_of_free_electrons_eV": 7.37, "lowest_plasmon_eV": 13.8, "interband_onset_eV": null, "reflectance_percent": {"450 nm": 46, "550 nm": 41, "633 nm": 54, "650 nm": 58}, "permittivity_at_633_nm": {"ε1": -4.7, "ε2": 7.9}, "dip_in_reflectance": {"wavelength_nm": 570, "reflectance_percent": 40}, "interband_ε2": {"0.5 eV": 17, "0.75 eV": 5.2, "1 eV": 3.8, "1.25 eV": 5.6, "1.5 eV": 7.6, "2 eV": 7.0, "3 eV": 8.1, "5 eV": 7.0}, "plasmonic_quality_−ε1/ε2_at_633_nm": 0.59, "colour_CIELAB": {"L*": 72, "a*": 6, "b*": -3, "C*": 7}, "sunlight_absorbed_by_an_opaque_piece_percent": 34, "daylight_through_a_10_nm_film_percent": 42, "absorption_of_a_small_sphere_in_water_um2_per_um3": {"400 to 700 nm": 25, "700 to 1350 nm": 6.4}, "mean_interband_ε2_from_800_to_2500_nm": 6.3}, "ground_state": {"method": "r²SCAN", "program": "dft", "energy_above_hull_meV_per_atom": 80, "magnetic_order": "none"}, "notes_on_the_results": {"notes": ["The mean ε₁ first rises through zero at 2.17 eV, but with an ε₂ of 8.6 that is too damped to count as a plasmon. The lowest zero that is sharp, or has little loss, is the plasmon at 13.80 eV.", "Up to 8 eV, the mean ε₂ of the transitions between bands has local peaks of 12 at 2.5 eV and 11 at 5.4 eV. It is already over 1 at 0.3 eV, the lowest energy that is looked at, so no onset is given. A clear window, in which it stays under 1 just above the plasmon, is looked for only where the plasmon lies under 5 eV.", "Between 0.5 and 5 eV, a small sphere of it in water absorbs with its most prominent peak at 2.04 eV, where its cross-section for each volume is 29 μm² per μm³ and ε is −2.8 + 7.5i. By 5 eV that cross-section has risen further, to 39. The sphere's plasmon needs ε₁ near −3.5 and a small ε₂."]}, "run_times": {"this_property": ["r²SCAN single point with independent-particle optics (4 atoms, 11×11×11 k-mesh, 60 bands, k·p interpolation between the k-points): 33 s on 4 vCPUs (Intel Xeon)."]}}